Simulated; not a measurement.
{"formula": "C4H6O7Sr", "space_group": "P2_1", "property": "relaxed structure and formation energy", "method": {"name": "r²SCAN+rVV10", "program": "dft", "known_error": "On molecular and organic crystals with hydrogen in our tests, none with a Hubbard U, it put 14 formation energies 0.1 eV per atom below their measured enthalpies, and made volumes 5% too small, on average. Its competing phases and elements may have used any of our builds. Put on one zero, their energies agreed within 0.13 meV per atom in nine of ten, but about one magnetic run in fifty ended in another state."}, "notes": ["The hull is built from a list of measured and predicted phases of these elements, in the same method. Most of those were relaxed by a learned potential and then loosely by DFT, which in a few left the potential's cell as it was.", "The formation energy leaves out zero-point energy, which matters with so much hydrogen.", "An organic compound can lie far above the hull and still keep, since its bonds change only over high barriers.", "The groups are judged by their atoms' distances, and leave out bonds to metals.", "A label such as H1 counts that element's sites, in the structure's order.", "The gap in r²SCAN+rVV10 is typically 20 to 30% too narrow, by our tests."], "caution": "Some of these results are doubtful; see the notes after them.", "structure": {"cell": {"a": 6.537, "b": 7.041, "c": 7.748, "beta": 98.17}, "sites": [["Sr", "2a", 0.1062, -0.0011, 0.105], ["H", "2a", 0.0925, 0.1452, 0.4608], ["H", "2a", 0.2144, 0.7451, 0.5362], ["H", "2a", 0.3578, 0.1602, 0.8221], ["H", "2a", 0.3786, 0.2106, 0.4096], ["H", "2a", 0.438, 0.5292, 0.4045], ["H", "2a", 0.5049, 0.0348, 0.9515], ["C", "2a", 0.1465, 0.4929, 0.2514], ["C", "2a", 0.2066, 0.5937, 0.5674], ["C", "2a", 0.2865, 0.4753, 0.4263], ["C", "2a", 0.3512, 0.5556, 0.7373], ["O", "2a", 0.0011, 0.5399, 0.5819], ["O", "2a", 0.0781, 0.344, 0.1744], ["O", "2a", 0.1106, 0.6571, 0.1895], ["O", "2a", 0.2788, 0.4987, 0.8693], ["O", "2a", 0.3043, 0.2867, 0.49], ["O", "2a", 0.3698, 0.0371, 0.8778], ["O", "2a", 0.4583, 0.0803, 0.2676]], "relaxed_in": "r²SCAN+rVV10", "before_relaxation": {"source": "a measured one from the Crystallography Open Database", "space_group": "P2_1", "cell": {"a": 6.614, "b": 7.119, "c": 7.843, "beta": 98.33}, "sites": [["Sr", "2a", 0.1021, 0, 0.1116], ["H", "2a", 0.048, 0.1213, 0.483], ["H", "2a", 0.2186, 0.7274, 0.536], ["H", "2a", 0.303, 0.1373, 0.847], ["H", "2a", 0.342, 0.2195, 0.4107], ["H", "2a", 0.425, 0.5225, 0.4081], ["H", "2a", 0.479, 0.0643, 0.91], ["C", "2a", 0.1473, 0.4973, 0.2478], ["C", "2a", 0.2123, 0.5931, 0.5621], ["C", "2a", 0.2877, 0.4792, 0.4222], ["C", "2a", 0.3543, 0.5475, 0.7314], ["O", "2a", 0.0068, 0.5399, 0.578], ["O", "2a", 0.0838, 0.3481, 0.1697], ["O", "2a", 0.1112, 0.6571, 0.1872], ["O", "2a", 0.2786, 0.4965, 0.8588], ["O", "2a", 0.3008, 0.2868, 0.4832], ["O", "2a", 0.36, 0.0453, 0.8874], ["O", "2a", 0.4594, 0.067, 0.2734]]}}, "values": {"formation_energy_eV_per_atom": -1.227, "energy_above_hull_meV_per_atom": 120, "cohesive_energy_eV_per_atom": 4.93, "band_gap_eV": 5.2, "gap_is_direct": false, "least_direct_gap_eV": 5.23, "density_g_per_cm3": 2.39, "volume_Å3_per_atom": 9.81, "magnetic_order": "none", "covalent_groups_of_non_metals_per_formula_unit": {"C4H4O6": 1, "H2O": 1}, "dimensions_of_bonding": 3, "is_polar": true, "nearest_neighbours_Å": {"H–O": 0.97, "H–C": 1.1, "C–O": 1.25, "Sr–O": 2.49}, "neighbours": {"Sr": "8 O at 2.49 to 2.75 Å", "H1 and H4": "1 O at 0.99 to 1.00 Å, facing 1 O at 1.58 to 1.69 Å (O–H···O 160 to 170°)", "H2 and H5": "1 C at 1.10 Å", "H3": "1 O at 0.97 Å, facing 1 O at 2.48 Å (O–H···O 143°)", "H6": "1 O at 0.98 Å, facing 1 O at 1.85 Å (O–H···O 165°)", "C1 and C4": "2 O at 1.25 to 1.26 Å (123 to 124° apart) and 1 C at 1.53 Å", "C2 and C3": "1 H at 1.10 Å, 1 O at 1.42 Å and 2 C at 1.52 to 1.53 Å", "O1": "1 H at 0.99 Å, 1 C at 1.42 Å and 1 Sr at 2.64 Å", "O2 and O3": "1 C at 1.26 Å and 2 Sr at 2.49 to 2.75 Å", "O4 and O7": "1 C at 1.25 to 1.26 Å and 1 Sr at 2.53 to 2.55 Å", "O5": "1 H at 1.00 Å and 1 C at 1.42 Å", "O6": "2 H at 0.97 and 0.98 Å (107° apart) and 1 Sr at 2.65 Å"}, "shortest_distances_of_other_pairs_Å": {"Sr–C": 3.01}, "lowest_mixture_of_other_formulas": [{"formula": "H2O", "space_group": "R-3", "share_of_atoms": 0.5, "formation_energy_eV_per_atom": -1.067, "structure_is_from": "the Materials Project"}, {"formula": "SrCO3", "space_group": "Pnma", "share_of_atoms": 0.278, "formation_energy_eV_per_atom": -2.512, "structure_is_from": "the Materials Project"}, {"formula": "C", "share_of_atoms": 0.139}, {"formula": "CO2", "space_group": "Pa-3", "share_of_atoms": 0.083, "formation_energy_eV_per_atom": -1.384, "structure_is_from": "the Materials Project"}], "energy_above_that_mixture_meV_per_atom": 120}, "measured": ["Measured at 298 K: a = 6.614 Å, b = 7.119 Å, c = 7.843 Å and β = 98.33° (Journal of the American Chemical Society, 2009; COD 4105182). The relaxed volume is 3.4% smaller. In the measured cell, the relaxed fractional coordinates put every atom but H within 0.13 Å of its measured place, and every H within 0.47 Å. A measured place of H is often rough, above all where it was found with X-rays, which hardly see H and put it too near the atom that it is bonded to.", "Measured: volume 10.15 Å³/atom (298 K, diffraction)."], "notes_on_the_results": {"notes": ["DFT reaches this structure both by itself and after a learned potential has taken the relaxation's first steps. No distortion of lower symmetry was looked for, except any that an order of spins or orbitals brings, so the crystal may be unstable against one.", "Through its 8 O, Sr shares edges with 2 Sr. That count leaves out C.", "The formation energy is relative to fcc Sr (ferromagnetic in r²SCAN+rVV10, unlike the real metal; the moments lower that metal by about 8 meV per Sr atom), H₂ molecules, graphite and O₂ molecules.", "Learned potentials relaxed some other structures of this formula and put them higher, and DFT didn't calculate them, so one may still be lower. The nearest is in space group C2/c, and is estimated to lie about 45 meV per atom higher.", "The relaxed crystal is itself among the listed phases, and the Materials Project or the COD lists a sample in its space group.", "No moments survive from a start with parallel spins.", "The band gap is indirect, from the zone-boundary point k = (0, 0, 0.5) to the zone-boundary point k = (0.5, 0, 0). The least direct gap lies at the zone-boundary point k = (0.5, 0, 0). Here k is in the reciprocal axes of the conventional cell."]}, "run_times": {"relaxation_and_ground_state": ["The learned potential PET-MAD, first guess at the structure, which DFT may not use (36 atoms): 22 s on 4 vCPUs (AMD EPYC).", "r²SCAN+rVV10 single point, 2 runs (36 atoms, spin-polarised): 28 s (30 k-points) and 51 s (36 k-points) on 4 vCPUs (Intel Xeon).", "r²SCAN+rVV10 single point (36 atoms, 120 k-points): 11 s on 16 vCPUs (AMD EPYC).", "r²SCAN+rVV10 relaxation, 2 runs (36 atoms): 27 s (3×3×3 k-mesh, 10 steps) and 2.7 min (30 k-points, 13 steps) on 4 vCPUs.", "r²SCAN+rVV10 single point with band energies, 3 runs (36 atoms, 36 k-points): from 8 s (bands at 20 k-points) to 16 s (bands at 74 k-points) on 16 vCPUs (AMD EPYC), summing to 35 s.", "Together these used 31 vCPU-minutes."]}}